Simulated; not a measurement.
{"formula": "C16H14O2", "space_group": "P2_12_12", "property": "orbital make-up of the electronic states", "method": {"name": "r²SCAN+rVV10, with Löwdin's projections of the states", "program": "our DFT code", "known_error": "In our tests on 61 crystals, our DFT code and VASP agreed within 0.05 eV on a centre and 1 point on a share nine times in ten, but another choice of orbitals often changes a share by 10 to 60% of itself, and typically moves a centre by 0.1 eV, or by 0.3 for an early metal's d and 0.7 for a metal's p."}, "notes": ["Our DFT code projects the states on free atoms' orbitals, made orthogonal by Löwdin's method, and our own script averages over energy, so counts and shares are approximate.", "A shell's centre is the mean energy of the middle 80% of its filled states, over all its element's atoms, and its marks are the means around their 10% and 90% points. Its count includes its share of the bonds, so a formally empty shell has one too.", "What a shell has below the lowest energy that is counted, as in the 2s bands of N, O and F, is left out, so its count can be short.", "Energies are from the valence-band top, and states are counted down to −12 eV. A shell may have gaps between its marks, so its centre is a mean and needn't be a level. Weight in a distant band can pull a mark far out, and the centre too.", "The shares of the highest filled and the lowest empty state are means over any states that are degenerate with them. Those within 0.3 eV can differ, since a flatter band nearby can outweigh that state.", "The rest of the states lies in shells that aren't named, such as most elements' outer s, or in no orbital, as between the atoms.", "The remaining notes are on the crystal's structure and ground state.", "In a crystal of molecules, the gap in r²SCAN+rVV10 was typically 35 to 45% narrower than by G₀W₀ in our tests."], "values": {"filled_shells": {"C 2p": {"electrons_per_atom": 2.8, "centre_eV": -4.38, "lower_mark_eV": -9.0, "upper_mark_eV": -0.7}, "H 1s": {"electrons_per_atom": 0.7, "centre_eV": -5.18, "lower_mark_eV": -9.4, "upper_mark_eV": -2.6}, "O 2p": {"electrons_per_atom": 4.6, "centre_eV": -2.94, "lower_mark_eV": -6.4, "upper_mark_eV": -0.1}}, "shares_within_0.3_eV_of_the_valence_band_top_percent": {"O 2p": 66, "C 2p": 28, "H 1s": 2, "the rest": 4}, "shares_within_0.3_eV_of_the_conduction_band_bottom_percent": {"C 2p": 75, "O 2p": 17, "H 1s": 3, "the rest": 4}, "shares_of_the_highest_filled_state_percent": {"O 2p": 65, "C 2p": 30, "H 1s": 2, "the rest": 3}, "shares_of_the_lowest_empty_state_percent": {"C 2p": 74, "O 2p": 18, "H 1s": 4, "the rest": 4}}, "structure": {"cell": {"a": 8.026, "b": 14.046, "c": 5.145}, "sites": [["C", "4c", 0.0074, 0.0536, 0.0556], ["C", "4c", 0.0249, 0.2591, 0.9446], ["C", "4c", 0.0301, 0.3565, 0.896], ["C", "4c", 0.1082, 0.091, 0.8299], ["C", "4c", 0.1093, 0.1955, 0.7823], ["C", "4c", 0.1186, 0.3907, 0.6831], ["C", "4c", 0.1987, 0.2309, 0.5695], ["C", "4c", 0.2025, 0.3277, 0.5199], ["H", "4c", 0.0335, 0.5949, 1.0265], ["H", "4c", 0.0442, 0.7666, 0.1113], ["H", "4c", 0.0667, 0.0774, 0.2365], ["H", "4c", 0.1156, 0.9133, 0.0533], ["H", "4c", 0.126, 0.4663, 0.6428], ["H", "4c", 0.2288, 0.8557, 0.6441], ["H", "4c", 0.234, 0.6813, 0.5533], ["O", "4c", 0.1884, 0.0371, 0.6912]], "relaxed_in": "r²SCAN+rVV10", "starting_structure": "a measured one from the Crystallography Open Database"}, "ground_state": {"method": "r²SCAN+rVV10", "program": "our DFT code", "energy_above_hull_meV_per_atom": 174, "magnetic_order": "none"}, "notes_on_the_results": {"notes": ["The remaining notes are on the crystal's structure and ground state.", "Its volume ends 8% smaller than in the measured structure from which it began. The calculation leaves out thermal and zero-point expansion."]}, "run_times": {"this_property": ["Our DFT code, r²SCAN+rVV10 single point with density of states (64 atoms, 45 k-points, 308-point k-mesh for the density of states): 2.9 min on 16 vCPUs (Intel Xeon)."]}}